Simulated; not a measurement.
{"formula": "SmBiW2O9", "space_group": "Pnma", "property": "the band gap in LAK, TASK, mTASK or HLE17, semilocal stand-ins for a hybrid", "method": {"name": "a meta-GGA made for gaps, starting from the crystal as relaxed in r²SCAN", "program": "VASP 6.6.1", "settings": {"functional": "LAK"}, "run_in": "LAK", "in_general": "Each meta-GGA is self-consistent on the ground state's structure and magnetic order, without spin–orbit coupling. Against measured gaps, our mean signed errors for s–p semiconductors and for insulators over 4.5 eV were: TASK +0.1 and −0.5 eV, mTASK +0.4 and +0.5, LAK −0.2 and −2.4, HLE17 −0.3 and −1.7, and r²SCAN −0.6 and −2.5. All were low for oxides with empty d shells, and TASK averaged −0.7 in oxides and fluorides. VASP gives the levels, and our own scripts find the band edges. Any check in GPAW calls Libxc through a wrapper of our own for LAK and HLE17, and makes some of its PAW files afresh.", "caveats": ["Our PAW files hold the 4f electrons of Sm in the core, as those of a trivalent ion, so its 4f moments and levels are left out unless a method treats that shell by name."]}, "structure": {"cell": {"a": 32.444, "b": 5.67, "c": 4.005}, "sites": [["Sm", "4c", 0.167, 0.25, 0.2313], ["Bi", "4c", 0.0273, 0.25, 0.8032], ["W", "4c", 0.2938, 0.25, 0.2962], ["W", "4c", 0.422, 0.25, 0.7955], ["O", "4c", 0.24, 0.25, 0.2226], ["O", "4c", 0.2978, 0.25, 0.7402], ["O", "4c", 0.4277, 0.25, 0.2397], ["O", "8d", 0.0284, 0.5228, 0.2332], ["O", "8d", 0.1114, 0.5041, 0.2325], ["O", "8d", 0.1789, 0.0237, 0.7271]], "relaxed_in": "r²SCAN", "starting_structure": "a measured one from the Crystallography Open Database"}, "values": {"band_gap_in_LAK_in_eV": 3.68, "excess_of_the_least_direct_gap_over_the_band_gap_in_LAK_in_eV": 0.14}, "notes_on_the_results": {"notes": ["Band gap in LAK, by VASP, on the structure that r²SCAN gave: 3.68 eV, indirect, from a point near k = (0.34, 0.36, 0.5) to Γ. The least direct gap is 3.83 eV, at a point near k = (0, 0, 0.44). Here k is in the reciprocal axes of the conventional cell.", "Band gap in r²SCAN itself, by our DFT code in the ground state: 3.50 eV, indirect, from a point near k = (0.35, 0.35, 0.5) to Γ."]}, "run_times": {"this_calculation": ["VASP, LAK ground state and band-edge search (52 atoms, 20 k-points): 66 min on 16 vCPUs (Intel Xeon)."]}}